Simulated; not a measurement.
{"formula": "CuInO2", "space_group": "R-3m", "property": "the optical frequencies, with the atoms that move in each", "method": {"name": "lattice dynamics at Γ, starting from the crystal as relaxed in LDA", "program": "our DFT code", "run_in": "LDA", "as_run": ["Our DFT code calculated the vibrations at Γ by perturbation theory in LDA, for the relaxed crystal."], "in_general": "The harmonic frequencies at the zone centre of the primitive cell are calculated in the ground state's own method and magnetic order, for a metal or an insulator. They leave out the longitudinal shift, anharmonicity and the rest of the zone, so they can't show that a crystal is stable. Against 15 or more crystals' measurements, r²SCAN's and HSE06's highest frequency was typically 2 or 3% off, more if soft. Our DFT code gives the force constants, or VASP the forces on displaced atoms, from which our own scripts take them. The scripts impose the crystal's symmetry and the acoustic sum rule, and find the modes."}, "notes": ["Our DFT code calculated the vibrations at Γ by perturbation theory in LDA, for the relaxed crystal."], "structure": {"cell": {"a": 3.272, "c": 17.075}, "sites": [["Cu", "3a", 0, 0, 0], ["In", "3b", 0, 0, 0.5], ["O", "6c", 0, 0, 0.1052]], "relaxed_in": "LDA", "starting_structure": "a measured one from the Crystallography Open Database"}, "values": {"lowest_optical_vibration_at_Γ_in_cm⁻¹": 130, "highest_vibration_at_Γ_without_the_longitudinal_shift_in_cm⁻¹": 682}, "notes_on_the_results": {"notes": ["Optical vibrations at Γ in cm⁻¹, each with the element that has the largest share of its kinetic energy: 130 (×2, 68% Cu), 273 (46% Cu), 349 (×2, 100% O), 385 (×2, 83% O), 648 (76% O), 682 (100% O). In a polar crystal these are the transverse frequencies.", "Each element's frequency in cm⁻¹, if one of its atoms moved in every primitive cell, all in step, with the other atoms held, as a root mean square over sites and directions: Cu 231, In 175 and O 462. That leaves out the forces between an atom and its own copies, the nearest 3.3 Å away, so an atom that moved alone could be far faster. The root mean square of all the frequencies at Γ, with the three acoustic ones as zero, is 357 cm⁻¹."]}, "run_times": {"this_calculation": ["Our DFT code, LDA DFPT Γ-point phonons with their ground state (4 atoms, 500 k-points): 56 s on 4 vCPUs (Intel Xeon)."]}}